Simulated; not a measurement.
{"formula": "YPd3", "space_group": "Pm-3m", "property": "relaxed structure and ground state", "method": {"name": "rVV10", "program": "VASP 6.6.1", "in_general": "The crystal is relaxed with density functional theory in VASP, a plane-wave PAW code, using rVV10, a nonlocal van der Waals functional, with spin. DFT starts from a learned potential's guess (PET-MAD or PET-OMat) where that lies near the starting structure, and from the starting structure too where the guess goes far. A few collinear magnetic orders are tried wherever a moment survives, and the relaxation keeps the starting symmetry unless such an order lowers it. All this is at 0 K, for perfectly ordered crystals, without zero-point energy, spin–orbit coupling or a Hubbard U. VASP gives the energies, forces and stresses, and our own optimiser moves the atoms and the cell, with the stress corrected for the finite cutoff."}, "values": {"volume_Å3_per_atom": 17.98, "density_g_per_cm3": 9.42, "formation_energy_eV_per_atom": -0.868, "band_gap_eV": 0.0, "magnetic_order": "none"}, "structure": {"cell": {"a": 4.159}, "sites": [["Y", "1a", 0, 0, 0], ["Pd", "3c", 0, 0.5, 0.5]], "relaxed_in": "rVV10", "starting_structure": "a measured one from the Crystallography Open Database", "before_relaxation": {"space_group": "Pm-3m", "cell": {"a": 4.068}, "sites": [["Y", "1a", 0, 0, 0], ["Pd", "3c", 0, 0.5, 0.5]]}}, "measured": ["Measured at an unlisted temperature: a = 4.068 Å (Loebich and Raub, Journal of the Less-Common Metals 30, 47, 1973; COD 1522384). The relaxed volume is 6.9% larger."], "notes_on_the_results": {"notes": ["Relaxed YPd₃: space group Pm-3m, 4 atoms in the primitive cell, 17.98 Å³ per atom, 9.42 g/cm³", "Neighbours: Y has 12 Pd at 2.94 Å [cuboctahedron]. Pd has 4 Y at 2.94 Å and 8 Pd at 2.94 Å [cuboctahedron].", "Formation energy: −0.868 eV per atom, from hcp Y (space group P6_3/mmc) and fcc Pd (space group Fm-3m, ferromagnetic in rVV10, unlike the real metal).", "Magnetism: no moments. No lower state came from starting with parallel spins.", "Band gap (rVV10): none, so it is a metal. The density of states at the Fermi level, averaged over about 0.1 eV, is 0.42 per eV per atom."]}, "run_times": {"this_calculation": ["VASP, rVV10 single point, 3 runs (4 atoms, light settings): from 27 s (54 k-points, spin-polarised) to 45 s (500 k-points, spin-polarised) on 16 vCPUs (AMD EPYC), summing to 1.7 min.", "The learned potential PET-OMat, finite-difference Hessian to precondition DFT's relaxation, 2 runs (4 atoms): 7 s each on 4 vCPUs (AMD EPYC).", "VASP, rVV10 relaxation, 2 runs (4 atoms, 3 steps): 63 s (256 k-points) and 2.6 min (1,458 k-points) on 16 vCPUs (AMD EPYC).", "VASP, rVV10 single point with band energies (4 atoms, 686 k-points, bands at 78 k-points): 47 s on 16 vCPUs (AMD EPYC).", "Together these used 99 vCPU-minutes."]}}